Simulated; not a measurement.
{"formula": "NaF", "space_group": "Fm-3m", "property": "the optical frequencies, with the atoms that move in each", "method": {"name": "lattice dynamics at Γ, starting from the crystal as relaxed in MS2", "program": "VASP 6.6.1", "run_in": "MS2", "as_run": ["VASP calculated the vibrations at Γ from displacements in MS2, for the relaxed crystal."], "in_general": "The harmonic frequencies at the zone centre of the primitive cell are calculated in the ground state's own method and magnetic order, for a metal or an insulator. They leave out the longitudinal shift, anharmonicity and the rest of the zone, so they can't show that a crystal is stable. Against 15 or more crystals' measurements, r²SCAN's and HSE06's highest frequency was typically 2 or 3% off, more if soft. Our DFT code gives the force constants, or VASP the forces on displaced atoms, from which our own scripts take them. The scripts impose the crystal's symmetry and the acoustic sum rule, and find the modes."}, "notes": ["VASP calculated the vibrations at Γ from displacements in MS2, for the relaxed crystal."], "values": {"lowest_optical_vibration_at_Γ_in_cm⁻¹": 250, "highest_vibration_at_Γ_without_the_longitudinal_shift_in_cm⁻¹": 250}, "structure": {"cell": {"a": 4.603}, "sites": [["Na", "4a", 0, 0, 0], ["F", "4b", 0.5, 0.5, 0.5]], "relaxed_in": "MS2", "starting_structure": "a measured one from the Crystallography Open Database"}, "notes_on_the_results": {"notes": ["Optical vibrations at Γ in cm⁻¹: 250 (×3). Its kinetic energy is 55% F and 45% Na. In a polar crystal these are the transverse frequencies.", "Each element's frequency in cm⁻¹, if one of its atoms moved in every primitive cell, all in step, with the other atoms held, as a root mean square over sites and directions: Na 168 and F 185. That leaves out the forces between an atom and its own copies, the nearest 3.3 Å away, so an atom that moved alone could be far faster. The root mean square of all the frequencies at Γ, with the three acoustic ones as zero, is 176 cm⁻¹."]}, "run_times": {"this_calculation": ["VASP, MS2 forces in one displaced cell for Γ phonons, 4 runs (2 atoms, 7×7×7 k-mesh): 17 to 19 s each on 16 vCPUs (AMD EPYC), summing to 71 s."]}}